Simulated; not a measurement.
{"formula": "MgZn2WO6", "space_group": "R3", "property": "phonon spectrum", "method": {"name": "harmonic phonons by finite displacements in r²SCAN", "program": "The DFT code for the forces and phonopy 4.13 for the interpolation, with our own scripts for the force constants and sums", "known_error": "In our tests of r²SCAN on insulators without moments, the highest optical frequency at Γ, without any longitudinal shift, was typically 1.3% from the measured one (91 crystals) and the entropy at 298 K 1.2% (62), with nine in ten within about 6 and 4%, but one soft polar mode was 30% too low."}, "notes": ["The force constants are from frozen waves at 4 distinct wavevectors, on a superlattice that is at least 10 Å across.", "The LO–TO splitting is from Born charges and ε∞ found by perturbation theory with r²SCAN.", "The optical frequencies at Γ are without the shift of the longitudinal modes.", "The sums over the modes are given whether or not the crystal survives to each temperature, and leave out anharmonicity and thermal expansion.", "An instability between the calculated wavevectors could be missed, as could a weak one to a uniform strain.", "The Debye temperature is that of a Debye spectrum with the same mean frequency, and can lie far from the usual one, which rests on the sound waves.", "The dispersion's lines are in the reciprocal axes of the conventional cell, and run from Γ up to the wave that doubles the primitive cell. A point with * is interpolated, which is least sure for the lowest branches, and can make a real mode imaginary. At ζ = 0 the longitudinal modes have their shift for that direction.", "Wavevectors q are in the reciprocal axes of the conventional cell.", "The values leave out spin–orbit coupling.", "The remaining notes are on the crystal's structure and ground state.", "In a wide-gap oxide of Ti, V, Nb, Ta, Mo or W, the gap in r²SCAN is typically 0 to 15% below the measured edge of absorption, by our tests."], "values": {"has_imaginary_modes": false, "highest_frequency_cm-1": 847, "optical_frequencies_at_gamma_cm-1": [66, 144, 144, 161, 179, 179, 246, 246, 247, 256, 256, 311, 334, 334, 376, 381, 381, 426, 497, 497, 506, 585, 585, 616, 663, 663, 828], "highest_longitudinal_frequency_at_gamma_cm-1": 847, "frequencies_at_zone_boundary_cm-1": {"q = (1/2, 0, 1/2)": [51, 87, 92, 108, 127, 148, 170, 178, 193, 222, 242, 263, 281, 299, 322, 333, 342, 355, 394, 398, 430, 493, 515, 555, 565, 605, 614, 698, 752, 829], "q = (0, 1/2, 1)": [52, 76, 103, 120, 138, 147, 166, 171, 179, 223, 247, 263, 296, 300, 323, 325, 349, 366, 391, 421, 442, 507, 510, 550, 566, 585, 635, 695, 741, 826], "q = (0, 0, 3/2)": [64, 84, 84, 122, 122, 149, 185, 203, 203, 242, 242, 286, 287, 287, 331, 331, 356, 389, 389, 408, 435, 490, 490, 559, 579, 579, 667, 667, 715, 847]}, "dispersion_cm-1": {"(ζ, 0, 0)": {"ζ = 0": [0, 0, 0, 66, 144, 152, 161, 179, 179, 246, 247, 250, 256, 276, 311, 334, 337, 376, 381, 426, 448, 497, 506, 561, 585, 603, 616, 663, 783, 828], "ζ = 3/4*": [56, 82, 92, 114, 132, 147, 178, 188, 193, 232, 238, 277, 288, 319, 326, 332, 342, 357, 393, 405, 436, 501, 511, 535, 571, 590, 642, 683, 741, 835], "ζ = 3/2": [52, 76, 103, 120, 138, 147, 166, 171, 179, 223, 247, 263, 296, 300, 323, 325, 349, 366, 391, 421, 442, 507, 510, 550, 566, 585, 635, 695, 741, 826]}, "(ζ, ζ, 0)": {"ζ = 0": [0, 0, 0, 66, 144, 152, 161, 179, 179, 246, 247, 250, 256, 276, 311, 334, 337, 376, 381, 426, 448, 497, 506, 561, 585, 603, 616, 663, 783, 828], "ζ = 1/3*": [54, 82, 104, 117, 126, 135, 151, 186, 188, 221, 247, 264, 284, 311, 322, 335, 342, 367, 382, 419, 436, 496, 524, 530, 571, 592, 624, 715, 733, 828], "ζ = 1/2": [52, 76, 103, 120, 138, 147, 166, 171, 179, 223, 247, 263, 296, 300, 323, 325, 349, 366, 391, 421, 442, 507, 510, 550, 566, 585, 635, 695, 741, 826]}, "(0, 0, ζ)": {"ζ = 0": [0, 0, 0, 74, 144, 144, 179, 179, 190, 246, 246, 256, 256, 310, 334, 334, 376, 381, 381, 403, 426, 497, 497, 556, 585, 585, 663, 663, 716, 847], "ζ = 3/4*": [61, 62, 66, 110, 122, 132, 183, 185, 202, 237, 248, 274, 275, 300, 332, 335, 362, 378, 393, 410, 430, 486, 499, 557, 573, 590, 659, 671, 715, 847], "ζ = 3/2": [64, 84, 84, 122, 122, 149, 185, 203, 203, 242, 242, 286, 287, 287, 331, 331, 356, 389, 389, 408, 435, 490, 490, 559, 579, 579, 667, 667, 715, 847]}}, "density_of_states": {"bin_width_cm-1": 50, "percent_of_modes": [0, 9, 10, 10, 7, 7, 13, 7, 7, 2, 6, 8, 3, 3, 3, 1, 3]}, "mean_frequency_cm-1": 356, "mean_frequency_by_element_cm-1": {"Mg": 315, "Zn": 169, "W": 185, "O": 454}, "debye_temperature_of_the_mean_frequency_K": 683, "widest_gap_cm-1": 43, "branch_groups": [{"branches": 9, "range_cm-1": [0, 205], "kinetic_energy_percent": {"Zn": 54, "W": 25, "O": 17}}, {"branches": 12, "range_cm-1": [219, 448], "kinetic_energy_percent": {"O": 67, "Mg": 21}}, {"branches": 5, "range_cm-1": [484, 605], "kinetic_energy_percent": {"O": 93}}, {"branches": 3, "range_cm-1": [614, 783], "kinetic_energy_percent": {"O": 94}}, {"branches": 1, "range_cm-1": [826, 847], "kinetic_energy_percent": {"O": 98}}], "zero_point_energy_meV_per_atom": 66.3, "vibrational_free_energy_meV_per_atom": {"50 K": 66, "100 K": 64, "200 K": 55, "298 K": 38, "600 K": -51, "1000 K": -223}, "vibrational_entropy_J_per_K_mol_atoms": {"50 K": 1.6, "100 K": 5.3, "200 K": 13.3, "298 K": 20.1, "600 K": 35.1, "1000 K": 47.2}, "isochoric_heat_capacity_J_per_K_mol_atoms": {"50 K": 3.2, "100 K": 8.0, "200 K": 15.2, "298 K": 19.1, "600 K": 23.1, "1000 K": 24.2}, "isochoric_specific_heat_at_298_K_J_per_g_K": 0.438, "mean_on_site_force_constant_N_per_m": {"Mg": 153, "Zn": 159, "W": 624, "O": 228}, "rms_displacement_along_one_axis_at_298_K_Å": {"Mg": 0.074, "Zn": 0.105, "W": 0.06, "O": 0.08}, "rms_displacement_along_one_axis_at_0_K_Å": {"Mg": 0.05, "Zn": 0.047, "W": 0.027, "O": 0.055}, "rms_displacement_by_axis_at_298_K_Å": {"Mg": {"c": 0.08, "perpendicular to c": 0.071}, "Zn": {"c": 0.144, "perpendicular to c": 0.079}, "W": {"c": 0.058, "perpendicular to c": 0.061}, "O": {"c": 0.086, "perpendicular to c": 0.077}}}, "structure": {"cell": {"a": 5.166, "c": 13.817}, "sites": [["Mg", "3a", 0, 0, 0], ["Zn", "3a", 0, 0, 0.2451], ["Zn", "3a", 0, 0, 0.709], ["W", "3a", 0, 0, 0.4974], ["O", "9b", 0.0178, 0.7167, 0.5931], ["O", "9b", 0.0376, 0.3449, 0.0958]], "relaxed_in": "r²SCAN", "starting_structure": "a calculated one from the Alexandria database"}, "ground_state": {"method": "r²SCAN", "program": "dft", "energy_above_hull_meV_per_atom": 65, "magnetic_order": "none"}, "notes_on_the_results": {"notes": ["The zone's boundary is listed only where a wave doubles the cell. The softest mode there has 92% of its kinetic energy on Zn, and moves the atoms mostly along c. Zn moves furthest."]}, "run_times": {"this_property": ["r²SCAN single point, 21 runs (10 atoms, 200 k-points): 14 to 31 s each on 4 vCPUs, summing to 7.0 min.", "r²SCAN single point, 72 runs (20 atoms, 100 k-points): 6 to 42 s each on 16 vCPUs, summing to 13 min.", "r²SCAN DFPT permittivity and Born charges with their ground state (10 atoms, 98 k-points, further k-points of its own for the field's response): 9 s on 16 vCPUs (AMD EPYC).", "phonopy, phonon spectrum and thermal properties from given force constants (10 atoms): 5 s on 4 vCPUs (AMD EPYC).", "phonopy, phonon density of states from given force constants (10 atoms): 3 s on 4 vCPUs (AMD EPYC).", "phonopy, phonon dispersion from given force constants (10 atoms): 2 s on 4 vCPUs (AMD EPYC).", "Together these used 4.0 vCPU-hours."]}}